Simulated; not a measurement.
{"formula": "La4CoIr", "space_group": "Cmmm", "property": "relaxed structure and formation energy", "method": {"name": "r²SCAN", "program": "our DFT code", "known_error": "On alloys and other crystals with few anions or none in our tests, it missed measured formation enthalpies by 0.05 eV per atom and volumes by 1.5% on average. Its competing phases and elements may have used any of our builds. Put on one zero, their energies agreed within 0.13 meV per atom in nine of ten, but about one magnetic run in fifty ended in another state."}, "notes": ["A learned potential took the relaxation's first steps, and DFT finished it. No distortion of lower symmetry was looked for, except any that an order of spins or orbitals brings, so the crystal may be unstable against one.", "The values with spin–orbit coupling rest on a further run, with no atom moved. All the others leave it out. In our tests on six compounds, our DFT code and VASP differed by 0.01 eV per atom on average in the coupling's effect on the formation energy.", "The hull is built from a list of measured and predicted phases of these elements, in the same method. Most of those were relaxed by a learned potential and then loosely by DFT, which in a few left the potential's cell as it was.", "In our tests the cohesive energies of 22 transition metals missed by 0.4 eV per atom on average, and a compound carries its elements' errors in proportion.", "The states at the Fermi level are averaged over about 0.1 eV.", "A label such as La1 counts that element's sites, in the structure's order.", "The formation energy is relative to double hcp La, ferromagnetic fcc Co (lower in r²SCAN than its usual form) and fcc Ir.", "Our list of phases has no other structure of this formula, so none was compared.", "r²SCAN puts the magnetic metals Cr, Fe and Co too low in energy beside many of their compounds, so one that has been made can seem unstable, most of all where that element is among its competing phases. In our tests, the formation energies of CoSb, Co₂P, Zr₂Co, HfCo₂, FeGe, FeSi and Cr₃Si lay about 0.1 to 0.2 eV per atom above measured ones, but those of Pt's alloys with Cr or Fe (CrPt₃, FePt, FePt₃ and Fe₃Pt) lay about as far below."], "values": {"formation_energy_eV_per_atom": -0.321, "energy_above_hull_meV_per_atom": 60, "cohesive_energy_eV_per_atom": 4.92, "band_gap_eV": 0.0, "states_at_fermi_level_per_eV_per_atom": 0.74, "unenhanced_sommerfeld_coefficient_mJ_per_K2_per_mol_of_atoms": 1.75, "density_g_per_cm3": 6.94, "volume_Å3_per_atom": 32.19, "magnetic_order": "none", "formation_energy_with_spin_orbit_eV_per_atom": -0.308, "band_gap_with_spin_orbit_eV": 0.0, "states_at_fermi_level_with_spin_orbit_per_eV_per_atom": 0.74, "dimensions_of_bonding": 3, "is_polar": false, "nearest_neighbours_Å": {"La–Co": 2.72, "La–Ir": 2.84}, "neighbours": {"La1": "2 Co at 2.72 Å, 1 Ir at 2.97 Å and 11 La (1 at 3.46 and 10 at 4.04 to 4.21 Å)", "La2": "2 Ir at 2.84 Å, 1 Co at 2.98 Å and 11 La at 3.80 to 4.21 Å", "Co": "6 La (4 at 2.72 and 2 at 2.98 Å) [octahedron, angles 79 to 101°]", "Ir": "6 La (4 at 2.84 and 2 at 2.97 Å) [octahedron, angles 84 to 96°]"}, "lowest_mixture_of_other_formulas": [{"formula": "La5Ir2", "space_group": "C2/c", "share_of_atoms": 0.583, "formation_energy_eV_per_atom": -0.608, "structure_is_from": "the Materials Project"}, {"formula": "LaCo", "space_group": "P6_3/mmc", "share_of_atoms": 0.278, "formation_energy_eV_per_atom": -0.07, "structure_is_from": "our own calculations"}, {"formula": "La4Co", "space_group": "I4_1/amd", "share_of_atoms": 0.139, "formation_energy_eV_per_atom": -0.05, "structure_is_from": "Alexandria"}], "energy_above_that_mixture_meV_per_atom": 60}, "structure": {"cell": {"a": 9.4, "b": 9.773, "c": 4.206}, "sites": [["La", "4g", 0.316, 0, 0], ["La", "4j", 0, 0.1947, 0.5], ["Co", "2c", 0.5, 0, 0.5], ["Ir", "2a", 0, 0, 0]], "relaxed_in": "r²SCAN", "before_relaxation": {"source": "a calculated one from the Alexandria database", "space_group": "Cmmm", "cell": {"a": 9.44, "b": 9.651, "c": 4.246}, "sites": [["La", "4g", 0.3117, 0, 0], ["La", "4j", 0, 0.1985, 0.5], ["Co", "2c", 0.5, 0, 0.5], ["Ir", "2a", 0, 0, 0]]}}, "notes_on_the_results": {"notes": ["No lower state came from starting with parallel or opposed spins."]}, "run_times": {"relaxation_and_ground_state": ["The learned potential PET-OMat, first guess at the structure, which DFT may not use (6 atoms): 10 s on 4 vCPUs (AMD EPYC).", "Our DFT code, r²SCAN single point, 9 runs (6 atoms): from 13 s (250 k-points, light settings) to 58 s (252 k-points, spin-polarised, light settings) on 4 vCPUs (AMD EPYC), summing to 4.0 min.", "Our DFT code, r²SCAN single point, 3 runs (12 atoms, spin-polarised, light settings): from 17 s (126 k-points) to 21 s (5×5×5 k-mesh) on 16 vCPUs (AMD EPYC), summing to 56 s.", "Our DFT code, r²SCAN relaxation (6 atoms, 192 k-points, 6 steps): 28 s on 4 vCPUs (AMD EPYC).", "Our DFT code, r²SCAN single point with band energies (6 atoms, 252 k-points, bands at 202 k-points): 9 s on 16 vCPUs (AMD EPYC).", "Our DFT code, r²SCAN single point with density of states (6 atoms, 105 k-points, 840-point k-mesh for the density of states): 21 s on 4 vCPUs (AMD EPYC).", "Our DFT code, r²SCAN+SOC single point with density of states (6 atoms, 105 k-points, 840-point k-mesh for the density of states): 27 s on 16 vCPUs (AMD EPYC).", "Together these used 44 vCPU-minutes."]}}